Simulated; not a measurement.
{"formula": "Y4Cu2AuSb8", "space_group": "I-42m", "property": "relaxed structure and formation energy", "method": {"name": "r²SCAN", "program": "dft", "known_error": "On compounds other than oxides and halides in our tests, it missed measured formation enthalpies by 0.06 eV per atom and volumes by 1.6% on average. Its competing phases and elements may have used any of our builds. Put on one zero, their energies agreed within 0.13 meV per atom in nine of ten, but about one magnetic run in fifty ended in another state."}, "notes": ["A learned potential took the relaxation's first steps, and DFT finished it. No distortion of lower symmetry was looked for, except any that an order of spins or orbitals brings, so the crystal may be unstable against one.", "The values with spin–orbit coupling rest on a further run, with no atom moved. All the others leave it out.", "The hull is built from a list of measured and predicted phases of these elements, in the same method. Most of those were relaxed by a learned potential and then loosely by DFT, which in a few left the potential's cell as it was.", "In our tests the cohesive energies of 22 transition metals missed by 0.4 eV per atom on average, and a compound carries its elements' errors in proportion.", "The states at the Fermi level are averaged over about 0.1 eV.", "A label such as Sb1 counts that element's sites, in the structure's order.", "Our list of phases has no other structure of this formula, so none was compared."], "values": {"formation_energy_eV_per_atom": -0.73, "energy_above_hull_meV_per_atom": 37, "cohesive_energy_eV_per_atom": 3.93, "band_gap_eV": 0.0, "states_at_fermi_level_per_eV_per_atom": 0.29, "unenhanced_sommerfeld_coefficient_mJ_per_K2_per_mol_of_atoms": 0.68, "density_g_per_cm3": 7.48, "volume_Å3_per_atom": 24.49, "magnetic_order": "none", "formation_energy_with_spin_orbit_eV_per_atom": -0.734, "band_gap_with_spin_orbit_eV": 0.0, "states_at_fermi_level_with_spin_orbit_per_eV_per_atom": 0.25, "dimensions_of_bonding": 3, "is_polar": false, "nearest_neighbours_Å": {"Cu–Sb": 2.65, "Au–Sb": 2.76, "Sb–Sb": 3.05, "Y–Sb": 3.15}, "neighbours": {"Y": "8 Sb at 3.15 to 3.33 Å, 1 Au at 3.22 Å and 2 Cu at 3.27 Å [1 more Sb at 3.98 Å]", "Cu": "4 Sb at 2.65 Å, 2 Au at 3.05 Å and 4 Y at 3.27 Å", "Au": "4 Sb at 2.76 Å, 4 Cu at 3.05 Å and 4 Y at 3.22 Å", "Sb1": "4 Sb at 3.05 Å and 4 Y at 3.29 Å", "Sb2": "4 Sb at 3.05 Å and 4 Y (2 at 3.24 and 2 at 3.33 Å)", "Sb3": "2 Cu at 2.65 Å, 1 Au at 2.76 Å and 4 Y (2 at 3.15 and 2 at 3.24 Å)"}, "lowest_mixture_of_other_formulas": [{"formula": "YCuSb2", "space_group": "P4/nmm", "share_of_atoms": 0.533, "formation_energy_eV_per_atom": -0.7, "structure_is_from": "the Materials Project"}, {"formula": "Y3Au3Sb4", "space_group": "I-43d", "share_of_atoms": 0.222, "formation_energy_eV_per_atom": -0.932, "structure_is_from": "the Materials Project"}, {"formula": "YSb", "space_group": "Fm-3m", "share_of_atoms": 0.133, "formation_energy_eV_per_atom": -1.399, "structure_is_from": "the Materials Project"}, {"formula": "Sb", "share_of_atoms": 0.111}], "energy_above_that_mixture_meV_per_atom": 37}, "structure": {"cell": {"a": 6.107, "c": 19.701}, "sites": [["Y", "8i", 0.2413, 0.2413, 0.1243], ["Cu", "4c", 0, 0.5, 0], ["Au", "2a", 0, 0, 0], ["Sb", "4d", 0, 0.5, 0.25], ["Sb", "4e", 0, 0, 0.2505], ["Sb", "8i", 0.2339, 0.2339, 0.4226]], "relaxed_in": "r²SCAN", "before_relaxation": {"source": "a calculated one, made by putting other elements into a structure from the Materials Project or the Crystallography Open Database and relaxing it with the learned potential PET-OMat", "space_group": "I-42m", "cell": {"a": 6.135, "c": 19.642}, "sites": [["Y", "8i", 0.2388, 0.2388, 0.1248], ["Cu", "4c", 0, 0.5, 0], ["Au", "2a", 0, 0, 0], ["Sb", "4d", 0, 0.5, 0.25], ["Sb", "4e", 0, 0, 0.2507], ["Sb", "8i", 0.2315, 0.2315, 0.4208]]}}, "notes_on_the_results": {"notes": ["The formation energy is relative to hcp Y (ferromagnetic in r²SCAN, unlike the real metal; the moments lower that metal by about 40 meV per Y atom), fcc Cu, fcc Au and rhombohedral Sb.", "No lower state came from starting with parallel spins."]}, "run_times": {"relaxation_and_ground_state": ["The learned potential PET-MAD, first guess at the structure, which DFT may not use (15 atoms): 10 s on 4 vCPUs (AMD EPYC).", "r²SCAN single point, 5 runs (15 atoms): from 27 s (100 k-points, spin-polarised, light settings) to 56 s (243 k-points) on 4 vCPUs, summing to 3.5 min.", "r²SCAN relaxation, 2 runs (15 atoms, 5 steps): 14 s (100 k-points) and 27 s (243 k-points) on 16 vCPUs (AMD EPYC).", "r²SCAN single point with band energies (15 atoms, 147 k-points, bands at 65 k-points): 33 s on 16 vCPUs (Intel Xeon).", "r²SCAN single point with density of states (15 atoms, 75 k-points, 600-point k-mesh for the density of states): 17 s on 16 vCPUs (AMD EPYC).", "r²SCAN+SOC single point with density of states (15 atoms, 75 k-points, 600-point k-mesh for the density of states): 66 s on 16 vCPUs (Intel Xeon).", "Together these used 57 vCPU-minutes."]}}